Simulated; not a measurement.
{"material": "amorphous SiO₂/largely crystalline HfO₂ with an oxide layer of 75% Ho and 25% Ba", "family": "dipole layers between amorphous silica and largely crystalline hafnia", "design": {"dopant": "Ba", "codopant": "Ho", "share": 75}, "added_cations_1e14_per_cm2": {"Ba": 1.81, "Ho": 5.44}, "method": "Learned potentials made this structure. NEP89 quenched the two films, and PET-MAD relaxed them, and then, with every mass set to 25 u, melted the middle of the stack at 5000 K, held it at 3200 K for 4.5 ps, cooled it to 1400 K in 9 ps and then to 100 K, and relaxed it. r²SCAN in our DFT code at 500 eV (PAW, Γ point, dipole correction) then relaxed it for up to 12 steps, towards 0.12 eV/Å. Atoms tagged 0 stayed where the potentials put them, and those tagged 2 moved as one body. The undoped stacks' and crystalline oxides' values were calculated beforehand in our DFT code, with the same PAW files. A threshold shift is the vacuum step of a blank, which is the same stack with a layer of HfO₂, less this stack's. The learned potential is poor for open 4f shells, so it melted Y in place of Ho, and only the DFT relaxation tells the two apart. There Ho is trivalent, with its 4f electrons held in the core, so their levels are left out of the gap.", "check_against_measurements": "This method missed its check: for six elements, differences between mean shifts were 0.32 V off, where 0.25 was allowed and predicting no change gives 0.44. That supports a large change's direction, and not its size. The other quantities are unchecked. No measured shift was compared for Ba. No measured shift was compared for Ho.", "limits": "There is no silicon channel, gate metal or fixed charge, and the layer was put at the interface by hand. The potentials have no explicit long-range electrostatics. PET-MAD's energies favour large dipoles more than r²SCAN's do, so it probably exaggerates differences between layers. The slab's free faces can set its gap. The melt's height is fixed by an assumed volume for each oxide, which the added thickness mostly repeats.", "note": "This is one small glass. Its step scatters from glass to glass by 0.6 to 1.2 V, depending on the layer, so only the mean of many is a prediction. A state's shares are as our DFT code divides it among the atoms, and another division would give other shares.", "caution": "Some of these results are doubtful; see the notes after them.", "zero_of_the_shifts": "The blank only adds HfO₂ to HfO₂, which should shift nothing, yet its vacuum step lies 0.26 ± 0.05 V from that of the stack with no layer, for an unknown cause. So the zero of these shifts is unsure by about that much, and those from the blank were mostly more negative than the measured ones.", "threshold_shift_of_all_cells_V": {"mean": -0.553, "standard_error": 0.078, "cells": 128, "mean_from_the_stack_with_no_layer": -0.289}, "r2SCAN": {"vacuum_step_hafnia_less_silica_eV": -0.69, "slab_gap_eV": 4.113, "highest_filled_state_shares": {"Si": 0.02, "O": 0.95, "Hf": 0.01, "Ba": 0.0, "Ho": 0.02}, "lowest_empty_state_shares": {"Si": 0.0, "O": 0.39, "Hf": 0.61, "Ba": 0.0, "Ho": 0.0}, "threshold_shift_V": -0.926, "largest_force_left_eV_per_angstrom": 0.105, "dopants": {"Ba": {"effective_coordination_number": 5.4, "oxygen_bond_angstrom": 2.728, "share_of_its_oxygens_on_Si": 0.55, "share_of_its_oxygens_on_Hf": 0.64}, "Ho": {"effective_coordination_number": 5.55, "oxygen_bond_angstrom": 2.256, "share_of_its_oxygens_on_Si": 0.43, "share_of_its_oxygens_on_Hf": 0.54}}, "Si_O_Si_bridges": 40, "oxygens_on_one_Si": 16, "O_O_bonds": 0}, "structure_from_the_learned_potentials": {"cell_angstrom": [10.5, 10.5, 29.0], "elements": "Si O Si O O O O O O Si O O O O Si Si O Si O Si O O O O Si O Si Si O O Si O O Si Si Si O O O Si O Si O O O Si Si Si Si O O O O O O O O O O O Si Si O O Si O O Si O O O O Hf O O O O O O O O O O O Hf Hf Hf O Hf O O O O O Hf Hf O O Hf O Hf O O O Hf O O O O Hf Hf O O Hf O O O O Hf Hf O O Hf Hf O O Hf O O Hf O O O Hf Hf O O O Hf O Hf O Hf O Ba O O Ba Ho O O O Ho O O O Ho Ho Ho O Ho O O", "tags": "1110101011001010111000011000011000001001101011011110011011100010000111001111212221121112122211122121222212112221222121112112111221111221122122221111111111111111111", "positions_angstrom": [[6.78, 9.028, 10.792], [10.027, 1.206, 10.1], [4.308, 3.408, 11.988], [9.895, 1.526, 6.185], [8.107, 1.504, 11.9], [2.95, 8.216, 5.463], [6.578, 9.355, 12.329], [3.954, 6.67, 8.887], [9.086, 9.549, 15.007], [8.85, 2.206, 10.656], [7.539, 0.433, 5.416], [5.524, 9.154, 5.388], [3.142, 4.577, 12.071], [8.316, 4.594, 7.828], [9.282, 7.559, 11.056], [4.426, 3.384, 8.71], [7.994, 3.866, 13.1], [7.272, 4.174, 9.047], [5.497, 4.203, 12.798], [0.412, 2.685, 6.728], [1.203, 8.597, 7.374], [1.874, 0.763, 8.352], [1.94, 2.366, 6.311], [7.367, 5.062, 10.416], [8.35, 4.942, 11.751], [10.326, 4.081, 6.163], [7.068, 9.426, 5.858], [8.041, 10.284, 8.457], [0.317, 2.795, 8.356], [5.342, 8.625, 10.107], [0.605, 5.681, 14.974], [9.375, 7.399, 7.408], [2.1, 6.208, 6.957], [9.219, 7.242, 5.791], [4.06, 9.236, 6.117], [2.875, 1.327, 7.162], [4.052, 8.536, 13.852], [3.12, 4.274, 8.382], [8.546, 5.795, 5.466], [9.26, 0.635, 15.456], [7.875, 7.859, 10.351], [1.636, 7.568, 6.184], [9.658, 5.989, 11.199], [5.764, 4.244, 8.357], [7.691, 2.736, 9.668], [7.886, 2.225, 13.329], [8.265, 1.59, 6.293], [4.142, 8.256, 9.127], [1.614, 7.552, 10.398], [4.565, 3.123, 10.337], [7.438, 10.264, 9.931], [0.289, 7.352, 5.258], [3.415, 0.221, 6.118], [9.482, 3.634, 11.21], [2.698, 8.619, 9.867], [9.588, 9.929, 8.122], [7.761, 6.184, 12.769], [6.518, 1.733, 14.01], [9.531, 8.44, 12.326], [7.849, 1.303, 7.872], [10.303, 8.498, 8.171], [2.657, 5.803, 8.431], [1.546, 6.096, 9.574], [7.112, 9.356, 7.49], [8.732, 4.411, 6.284], [4.313, 8.902, 7.668], [8.168, 8.371, 5.256], [0.958, 1.76, 9.421], [1.691, 2.576, 10.558], [0.043, 8.096, 9.833], [4.19, 2.051, 7.808], [7.878, 3.098, 5.792], [4.36, 9.868, 18.227], [4.715, 5.928, 14.855], [0.594, 5.769, 20.056], [4.93, 0.04, 15.659], [0.779, 4.25, 23.743], [1.03, 2.89, 18.871], [4.28, 4.251, 23.743], [0.78, 9.5, 23.743], [9.532, 1.841, 21.734], [4.3, 0.649, 20.106], [5.913, 6.074, 17.839], [7.78, 9.498, 23.742], [7.652, 10.223, 18.281], [4.363, 4.616, 18.156], [6.061, 7.308, 19.512], [4.282, 9.499, 23.743], [0.497, 4.73, 18.25], [6.031, 9.816, 21.923], [6.029, 1.843, 21.734], [9.532, 9.816, 21.922], [7.707, 1.035, 19.968], [4.442, 8.551, 19.763], [8.572, 7.871, 14.037], [2.53, 8.349, 23.314], [4.277, 7.059, 23.681], [1.8, 6.762, 15.148], [9.531, 3.099, 23.316], [7.173, 4.3, 15.94], [4.281, 5.684, 22.213], [7.783, 4.25, 23.744], [7.783, 7.057, 23.684], [4.282, 1.809, 23.69], [9.542, 7.273, 19.628], [2.53, 4.568, 21.925], [0.641, 8.214, 19.03], [2.484, 5.383, 18.118], [9.531, 4.563, 21.921], [6.031, 3.099, 23.317], [9.531, 8.348, 23.314], [6.348, 3.573, 18.54], [0.781, 7.057, 23.687], [4.282, 0.437, 22.218], [2.525, 7.095, 21.729], [4.464, 5.904, 20.008], [0.781, 1.808, 23.689], [2.755, 0.572, 17.951], [6.49, 5.254, 14.235], [7.711, 4.896, 17.825], [2.532, 1.846, 21.735], [5.896, 0.884, 18.137], [9.742, 1.773, 19.502], [2.531, 3.101, 23.318], [0.841, 0.708, 20.197], [9.567, 0.22, 18.369], [2.502, 1.682, 19.554], [6.032, 4.566, 21.925], [6.032, 7.092, 21.731], [5.781, 2.106, 19.731], [7.939, 8.554, 19.506], [9.403, 6.13, 17.925], [7.693, 5.935, 19.969], [7.782, 0.434, 22.216], [0.78, 5.686, 22.213], [9.127, 3.539, 18.532], [3.995, 3.15, 19.544], [7.781, 1.807, 23.685], [0.782, 0.436, 22.216], [4.24, 3.316, 16.659], [7.783, 5.683, 22.214], [9.534, 7.092, 21.731], [6.031, 8.349, 23.313], [2.532, 9.82, 21.926], [2.06, 2.565, 15.281], [0.272, 0.855, 15.927], [1.64, 7.141, 11.892], [1.016, 9.003, 16.594], [5.033, 7.988, 15.768], [3.418, 8.321, 17.363], [9.101, 1.764, 14.285], [0.931, 4.769, 13.663], [2.603, 7.234, 19.441], [0.544, 4.618, 16.228], [9.752, 6.586, 14.888], [3.971, 1.995, 12.763], [4.985, 0.059, 13.437], [5.981, 2.004, 16.144], [1.082, 4.499, 11.465], [6.157, 8.813, 17.747], [3.145, 6.558, 13.471], [7.958, 0.815, 16.481], [6.952, 7.241, 14.974]]}, "structure_after_r2SCAN": {"cell_angstrom": [10.5, 10.5, 29.0], "elements": "Si O Si O O O O O O Si O O O O Si Si O Si O Si O O O O Si O Si Si O O Si O O Si Si Si O O O Si O Si O O O Si Si Si Si O O O O O O O O O O O Si Si O O Si O O Si O O O O Hf O O O O O O O O O O O Hf Hf Hf O Hf O O O O O Hf Hf O O Hf O Hf O O O Hf O O O O Hf Hf O O Hf O O O O Hf Hf O O Hf Hf O O Hf O O Hf O O O Hf Hf O O O Hf O Hf O Hf O Ba O O Ba Ho O O O Ho O O O Ho Ho Ho O Ho O O", "tags": "1110101011001010111000011000011000001001101011011110011011100010000111001111212221121112122211122121222212112221222121112112111221111221122122221111111111111111111", "positions_angstrom": [[6.804, 8.998, 10.76], [10.02, 1.187, 10.053], [4.284, 3.388, 11.949], [9.895, 1.526, 6.185], [8.134, 1.478, 11.829], [2.95, 8.216, 5.463], [6.647, 9.284, 12.313], [3.954, 6.67, 8.887], [9.078, 9.587, 14.911], [8.857, 2.204, 10.597], [7.539, 0.433, 5.416], [5.524, 9.154, 5.388], [3.117, 4.555, 12.012], [8.316, 4.594, 7.828], [9.277, 7.544, 10.999], [4.426, 3.384, 8.71], [7.974, 3.859, 12.981], [7.266, 4.174, 9.029], [5.477, 4.194, 12.72], [0.412, 2.685, 6.728], [1.203, 8.597, 7.374], [1.874, 0.763, 8.352], [1.94, 2.366, 6.311], [7.363, 5.079, 10.369], [8.373, 4.938, 11.676], [10.326, 4.081, 6.163], [7.068, 9.426, 5.858], [8.041, 10.284, 8.457], [0.317, 2.795, 8.356], [5.345, 8.626, 10.101], [0.575, 5.658, 14.774], [9.375, 7.399, 7.408], [2.1, 6.208, 6.957], [9.219, 7.242, 5.791], [4.06, 9.236, 6.117], [2.875, 1.327, 7.162], [4.083, 8.501, 13.665], [3.12, 4.274, 8.382], [8.546, 5.795, 5.466], [9.293, 0.676, 15.343], [7.884, 7.841, 10.262], [1.636, 7.568, 6.184], [9.673, 5.983, 11.101], [5.764, 4.244, 8.357], [7.665, 2.733, 9.646], [7.896, 2.224, 13.235], [8.265, 1.59, 6.293], [4.144, 8.256, 9.122], [1.61, 7.566, 10.376], [4.561, 3.09, 10.315], [7.427, 10.263, 9.924], [0.289, 7.352, 5.258], [3.415, 0.221, 6.118], [9.493, 3.634, 11.12], [2.692, 8.626, 9.835], [9.588, 9.929, 8.122], [7.798, 6.193, 12.676], [6.524, 1.705, 13.879], [9.535, 8.459, 12.241], [7.849, 1.303, 7.872], [10.303, 8.498, 8.171], [2.657, 5.803, 8.431], [1.539, 6.107, 9.555], [7.112, 9.356, 7.49], [8.732, 4.411, 6.284], [4.313, 8.902, 7.668], [8.168, 8.371, 5.256], [0.957, 1.746, 9.411], [1.687, 2.543, 10.56], [0.05, 8.097, 9.809], [4.19, 2.051, 7.808], [7.878, 3.098, 5.792], [4.376, 9.773, 18.036], [4.73, 5.922, 14.755], [0.64, 5.682, 19.794], [4.985, -0.028, 15.466], [0.819, 4.148, 23.469], [1.054, 2.776, 18.59], [4.321, 4.148, 23.469], [0.82, 9.397, 23.47], [9.572, 1.739, 21.46], [4.323, 0.553, 19.848], [5.95, 5.99, 17.603], [7.82, 9.396, 23.469], [7.672, 10.128, 18.04], [4.389, 4.541, 17.89], [6.087, 7.216, 19.267], [4.322, 9.396, 23.47], [0.53, 4.63, 18.007], [6.071, 9.714, 21.65], [6.069, 1.741, 21.46], [9.572, 9.713, 21.649], [7.742, 0.932, 19.695], [4.46, 8.442, 19.555], [8.553, 7.914, 13.942], [2.57, 8.246, 23.04], [4.317, 6.956, 23.407], [1.832, 6.667, 14.936], [9.572, 2.997, 23.042], [7.192, 4.227, 15.75], [4.321, 5.581, 21.939], [7.823, 4.147, 23.47], [7.823, 6.955, 23.41], [4.322, 1.707, 23.417], [9.599, 7.191, 19.366], [2.57, 4.466, 21.651], [0.696, 8.126, 18.79], [2.512, 5.288, 17.879], [9.572, 4.461, 21.647], [6.071, 2.996, 23.043], [9.572, 8.246, 23.041], [6.366, 3.444, 18.246], [0.821, 6.955, 23.414], [4.322, 0.334, 21.944], [2.565, 6.992, 21.456], [4.496, 5.797, 19.744], [0.822, 1.706, 23.416], [2.787, 0.474, 17.695], [6.506, 5.252, 14.136], [7.752, 4.808, 17.65], [2.573, 1.744, 21.462], [5.897, 0.78, 17.899], [9.785, 1.645, 19.22], [2.571, 2.998, 23.044], [0.881, 0.604, 19.922], [9.599, 0.053, 18.12], [2.526, 1.598, 19.282], [6.072, 4.464, 21.652], [6.072, 6.99, 21.458], [5.799, 2.01, 19.472], [7.967, 8.436, 19.245], [9.441, 6.036, 17.691], [7.719, 5.811, 19.702], [7.822, 0.331, 21.942], [0.82, 5.583, 21.94], [9.162, 3.44, 18.312], [4.025, 3.049, 19.254], [7.821, 1.705, 23.412], [0.822, 0.334, 21.943], [4.235, 3.252, 16.391], [7.823, 5.581, 21.94], [9.574, 6.989, 21.458], [6.071, 8.246, 23.04], [2.572, 9.718, 21.653], [2.06, 2.559, 14.951], [0.316, 0.873, 15.779], [1.624, 7.148, 11.864], [1.064, 8.997, 16.378], [5.037, 7.965, 15.59], [3.429, 8.219, 17.168], [9.133, 1.807, 14.176], [0.773, 4.729, 13.457], [2.635, 7.12, 19.184], [0.534, 4.571, 16.001], [9.779, 6.649, 14.755], [3.94, 1.978, 12.722], [5.004, 0.026, 13.326], [5.987, 1.978, 15.99], [1.073, 4.505, 11.35], [6.157, 8.729, 17.528], [3.204, 6.53, 13.334], [7.986, 0.886, 16.342], [6.964, 7.223, 14.87]]}, "notes_on_the_results": {"known_limit": "Where our DFT code holds a lanthanide's 4f shell in the core, it uses pslibrary's PAW files with an added f projector. That projector was set by agreement with VASP, so a repeat in VASP isn't wholly independent. "}, "run_times": ["melt and quench of 2 cells with the learned potential PET-MAD, 64 runs (163 atoms): 2,783 to 5,676 s each on 4 vCPUs (AMD EPYC, Intel Xeon).", "r²SCAN relaxation in our DFT code, 128 runs (163 atoms): 131 to 1,271 s each on 16 vCPUs (AMD EPYC, Intel Xeon).", "HSE06 single point in our DFT code, 4 runs (163 atoms): 660 to 1,453 s each on 16 vCPUs (Intel Xeon)."]}